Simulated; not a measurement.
{"material": "amorphous Si₄₁H₃₃C₂₆ at 2.101 g/cm³", "family": "covalent amorphous films", "design": {"base": "Si", "second": "C", "second_percent": 26, "third": "H", "third_percent": 33, "fourth": null, "fourth_percent": 0, "packing": 93}, "nominal_atomic_percent": {"C": 26.0, "H": 33.0, "Si": 41.0}, "method": "One cell of this glass, which learned potentials quenched from the melt and DFT then relaxed. One cell's values scatter about the glass's. Springs hindered gas molecules from forming while it was hot, and where there is Si they also hinder any O from bonding to C or H. The density is an input. So fast a quench leaves far more dangling bonds than a real film has, and the composition may really crystallise or unmix. VASP then calculated the cells in r²SCAN+rVV10 at one k-point, without spin. A cell counts as relaxed if no force is over 0.15 eV/Å. A learned potential proposes how the ions follow a strain or a field, and directions in which it slides are pinned. That can leave one cell's modulus a fifth too high. The moduli are Voigt's averages, an upper bound. Neighbours are counted within 0.4 Å of the sum of their covalent radii but not across four-membered rings, and their means are over the atoms other than hydrogen. The mean bond length averages each kind of bond's median, and leaves out bonds to hydrogen. The formation energy is from the elements' crystals and molecules, whose runs had their own cutoff and k-meshes, with no correction. The electrons' responses are plain r²SCAN's. The spectrum is of independent electrons on a finer mesh, with the empty bands raised by HSE06's shift. The index is at 633 nm, from ε∞ in a finite field, with that spectrum's dispersion. A defect's absorption can pull a cell's index below √ε∞.", "check_against_measurements": {"summary": "Against measurements on deposited films, at their measured densities, this method's mean error, and its root-mean-square error in a change, were: Young's modulus 15% high and 31% (9 cases, and 4 with no value); index 31% high and 76% (10 cases, and 7 with no value); dielectric constant κ 4% low and 23% (13 cases, and 1 with no value). Over amorphous materials of all sorts, they were 1% high and 2% for 50 bond lengths, and 1% high and 13% for 53 coordination numbers. The index did no better than predicting no change. No formation energy or thermal conductivity was compared.", "properties": {"Young's modulus": {"bar": "missed, with an error in a change of 31%, against a bar of 22% and 143% for predicting no change", "least_change_taken_as_resolved": "37%"}, "dielectric constant κ": {"bar": "missed, with an error in a change of 23%, against a bar of 15% and 40% for predicting no change", "least_change_taken_as_resolved": "27%"}, "mean bond length": {"bar": "missed, with an error in a change of 2.7% among films, against a bar of 2% and 22% for predicting no change", "least_change_taken_as_resolved": "4%"}, "mean coordination number": {"bar": "missed, with an error in a change of 13% (15% among films), against a bar of 10% and 69% for predicting no change", "least_change_taken_as_resolved": "17%"}}, "failed": {"refractive index": "an error in a change of 76%, against a bar of 3.5% and 18% for predicting no change"}}, "caution": "Some of these results are doubtful; see the notes after them.", "atoms_in_the_cell": {"C": 34, "H": 42, "Si": 53}, "density_g_per_cm3": 2.101, "youngs_modulus_gpa": 104.125, "mean_coordination": 3.943, "mean_bond_length_angstrom": 1.961, "formation_energy_ev_per_atom": 0.101, "pressure_gpa": -2.927, "static_dielectric_constant": 8.44, "refractive_index": 2.569, "bulk_modulus_gpa": 54.165, "shear_modulus_gpa": 44.135, "electronic_dielectric_constant": 5.833, "hse06_gap_between_levels_at_gamma_ev": 1.791, "failures": [], "structure_from_the_learned_potential": {"cubic_cell_side_angstrom": 11.53, "positions_angstrom": {"C": [[4.31, 3.028, 7.934], [8.046, 11.436, 1.797], [4.774, 8.709, 6.621], [3.232, 9.111, 1.77], [3.826, 7.479, 9.341], [2.479, 9.935, 8.087], [6.859, 0.06, 10.357], [6.373, 8.658, 9.181], [8.233, 10.677, 7.735], [7.038, 4.82, 4.775], [7.988, 8.849, 0.033], [11.049, 10.213, 8.439], [2.267, 6.488, 0.159], [6.716, 5.275, 1.798], [11.199, 4.961, 7.25], [0.785, 7.437, 9.146], [4.982, 1.916, 10.863], [8.268, 2.628, 0.349], [9.244, 7.692, 8.672], [2.571, 4.991, 8.647], [4.375, 10.177, 11.075], [6.96, 3.186, 9.281], [9.448, 3.387, 4.953], [9.603, 11.494, 10.678], [5.147, 11.495, 8.244], [7.615, 7.693, 6.071], [8.253, 4.877, 7.539], [5.252, 7.405, 0.364], [10.937, 8.634, 11.305], [5.691, 5.828, 7.728], [9.484, 1.756, 7.663], [6.973, 2.012, 6.419], [4.649, 4.655, 10.803], [7.47, 5.893, 10.505]], "H": [[3.967, 8.243, 6.038], [10.606, 2.484, 10.269], [11.318, 3.218, 2.858], [2.441, 2.601, 3.605], [2.606, 9.759, 4.422], [10.638, 10.775, 1.54], [2.647, 3.023, 0.432], [9.884, 4.51, 10.568], [0.541, 4.281, 0.489], [0.413, 8.656, 6.27], [6.894, 4.186, 1.787], [1.59, 0.391, 3.251], [3.724, 5.015, 6.002], [1.553, 6.636, 6.107], [0.188, 2.442, 6.105], [0.744, 9.548, 2.913], [1.092, 0.804, 7.944], [6.802, 10.232, 5.555], [9.951, 10.476, 3.719], [5.443, 6.757, 3.817], [1.536, 1.366, 0.076], [1.552, 4.372, 5.304], [2.43, 1.125, 6.337], [3.699, 0.998, 2.36], [2.098, 4.679, 2.277], [5.921, 1.512, 1.98], [10.873, 1.177, 3.996], [0.237, 6.136, 1.954], [6.149, 0.098, 3.879], [3.734, 6.459, 2.456], [10.768, 1.66, 0.932], [2.231, 2.394, 9.735], [1.915, 7.616, 3.649], [10.86, 10.727, 5.69], [4.624, 3.295, 1.739], [1.536, 2.76, 7.477], [0.225, 4.888, 9.889], [8.804, 0.277, 5.233], [11.41, 5.898, 4.574], [4.637, 4.542, 3.514], [7.085, 7.967, 2.492], [5.78, 8.757, 4.086]], "Si": [[9.339, 10.207, 2.403], [0.685, 5.484, 5.755], [2.334, 8.364, 8.793], [8.042, 10.793, 11.465], [5.854, 5.387, 3.468], [10.503, 3.122, 6.603], [5.227, 7.615, 8.069], [7.54, 2.976, 4.838], [9.67, 11.481, 8.739], [4.114, 3.183, 0.363], [9.368, 7.221, 5.282], [0.789, 5.549, 8.692], [3.989, 10.365, 7.209], [6.521, 8.475, 1.211], [3.321, 5.834, 10.158], [4.864, 10.079, 1.413], [6.247, 0.13, 2.402], [8.863, 5.13, 4.266], [2.821, 1.169, 3.538], [10.975, 10.516, 11.472], [9.662, 6.075, 7.396], [6.263, 8.848, 5.479], [8.372, 1.869, 2.181], [1.185, 11.04, 8.651], [1.174, 7.881, 11.007], [9.856, 1.728, 11.291], [2.097, 9.034, 3.243], [8.706, 8.82, 7.218], [10.239, 2.437, 3.527], [6.716, 10.567, 8.762], [8.322, 0.67, 6.577], [7.977, 2.95, 7.776], [7.077, 5.83, 6.386], [1.385, 0.025, 11.009], [3.64, 0.585, 5.643], [10.779, 8.495, 9.335], [4.112, 4.837, 7.42], [8.689, 4.585, 11.432], [5.981, 5.74, 0.115], [7.836, 7.744, 9.983], [10.862, 9.587, 6.639], [8.642, 5.783, 1.889], [7.059, 5.048, 8.934], [5.142, 3.247, 9.563], [3.613, 7.316, 1.267], [4.949, 8.524, 10.418], [2.631, 9.78, 0.08], [1.263, 5.326, 1.242], [5.213, 1.578, 7.06], [6.927, 1.944, 10.701], [9.448, 8.194, 1.027], [2.526, 3.123, 8.488], [4.993, 0.169, 10.193]]}}, "structure_relaxed_by_dft": {"cubic_cell_side_angstrom": 11.53, "positions_angstrom": {"C": [[4.308, 3.031, 7.924], [8.035, 11.446, 1.818], [4.795, 8.698, 6.614], [3.199, 9.127, 1.761], [3.829, 7.466, 9.338], [2.49, 9.925, 8.088], [6.845, 0.07, 10.366], [6.375, 8.667, 9.19], [8.228, 10.675, 7.731], [7.027, 4.806, 4.782], [7.986, 8.867, 0.038], [11.042, 10.204, 8.443], [2.272, 6.483, 0.172], [6.695, 5.268, 1.814], [11.22, 4.946, 7.244], [0.793, 7.44, 9.143], [4.959, 1.92, 10.852], [8.263, 2.642, 0.362], [9.245, 7.686, 8.677], [2.568, 4.978, 8.666], [4.364, 10.174, 11.068], [6.968, 3.192, 9.28], [9.459, 3.377, 4.958], [9.589, 11.493, 10.691], [5.14, 11.497, 8.239], [7.628, 7.677, 6.047], [8.269, 4.882, 7.539], [5.25, 7.409, 0.364], [10.943, 8.639, 11.329], [5.703, 5.821, 7.756], [9.489, 1.733, 7.674], [6.98, 2.001, 6.411], [4.659, 4.654, 10.807], [7.48, 5.899, 10.528]], "H": [[3.99, 8.224, 6.026], [10.572, 2.475, 10.213], [11.302, 3.269, 2.839], [2.503, 2.646, 3.606], [2.572, 9.672, 4.446], [10.651, 10.837, 1.543], [2.616, 3.049, 0.388], [9.907, 4.53, 10.592], [0.553, 4.26, 0.476], [0.438, 8.621, 6.339], [6.84, 4.168, 1.796], [1.573, 0.444, 3.272], [3.734, 5.072, 6.025], [1.568, 6.624, 6.053], [0.213, 2.43, 6.129], [0.725, 9.673, 2.885], [1.089, 0.799, 7.94], [6.819, 10.236, 5.528], [9.957, 10.499, 3.748], [5.43, 6.764, 3.834], [1.546, 1.36, 0.116], [1.668, 4.304, 5.421], [2.413, 1.083, 6.354], [3.703, 0.97, 2.369], [2.048, 4.707, 2.324], [5.889, 1.525, 1.954], [10.951, 1.2, 3.988], [0.171, 6.141, 1.903], [6.1, 0.109, 3.88], [3.733, 6.494, 2.491], [10.781, 1.696, 0.915], [2.213, 2.324, 9.696], [1.744, 7.613, 3.521], [10.945, 10.711, 5.695], [4.567, 3.297, 1.749], [1.546, 2.772, 7.429], [0.233, 4.886, 9.914], [8.817, 0.265, 5.218], [11.488, 5.694, 4.516], [4.594, 4.558, 3.518], [7.111, 7.977, 2.483], [5.78, 8.77, 4.065]], "Si": [[9.344, 10.231, 2.43], [0.744, 5.419, 5.748], [2.35, 8.319, 8.719], [8.028, 10.809, 11.482], [5.832, 5.381, 3.488], [10.514, 3.105, 6.616], [5.25, 7.613, 8.068], [7.55, 2.97, 4.836], [9.666, 11.47, 8.744], [4.091, 3.185, 0.355], [9.419, 7.273, 5.21], [0.784, 5.539, 8.701], [4.007, 10.349, 7.201], [6.518, 8.487, 1.213], [3.326, 5.826, 10.17], [4.845, 10.076, 1.406], [6.218, 0.145, 2.401], [8.881, 5.142, 4.302], [2.825, 1.197, 3.546], [10.965, 10.528, 11.487], [9.682, 6.086, 7.328], [6.282, 8.843, 5.462], [8.353, 1.903, 2.218], [1.173, 11.023, 8.634], [1.184, 7.878, 10.994], [9.851, 1.739, 11.281], [2.031, 9.042, 3.217], [8.709, 8.813, 7.22], [10.267, 2.445, 3.532], [6.72, 10.574, 8.763], [8.326, 0.656, 6.568], [7.978, 2.949, 7.763], [7.066, 5.817, 6.394], [1.381, 0.041, 10.996], [3.634, 0.573, 5.644], [10.775, 8.499, 9.338], [4.119, 4.85, 7.439], [8.699, 4.599, 11.447], [5.979, 5.74, 0.121], [7.844, 7.752, 9.991], [10.853, 9.549, 6.624], [8.632, 5.759, 1.927], [7.083, 5.053, 8.943], [5.142, 3.252, 9.552], [3.613, 7.326, 1.278], [4.949, 8.522, 10.403], [2.615, 9.788, 0.062], [1.237, 5.325, 1.245], [5.214, 1.57, 7.057], [6.917, 1.955, 10.707], [9.445, 8.202, 1.049], [2.52, 3.106, 8.473], [4.986, 0.168, 10.188]]}}, "notes_on_the_results": {"known_limit": "A later test found that the cells of amorphous Si₄₁H₃₃C₂₆ at 2.101 g/cm³ (a packing of 93) have partly unmixed. On average, H is 55% of the atoms in a cell's richer half and 14% in the other, where a random mix would give about 40% and 26%. The means over the cells may therefore depend on their size, and needn't be a uniform film's. "}, "run_times": ["melt and quenches on learned NEPs in LAMMPS, and an anneal on PET-MAD-S 1.6, 6 runs (127 to 132 atoms): 4,074 to 4,403 s each on 4 vCPUs (Intel Xeon).", "r²SCAN+rVV10 relaxation in VASP, 5 runs (127 to 132 atoms): 342 to 571 s each on 16 vCPUs (AMD EPYC, Intel Xeon).", "r²SCAN response to a field in VASP, 3 runs (127 to 129 atoms): 659 to 1,112 s each on 16 vCPUs (AMD EPYC, Intel Xeon).", "r²SCAN+rVV10 force constants in VASP, 3 runs (127 to 129 atoms): 350 to 382 s each on 16 vCPUs (AMD EPYC, Intel Xeon).", "r²SCAN+rVV10 elastic constants in VASP, 5 runs (127 to 132 atoms): 723 to 1,223 s each on 16 vCPUs (AMD EPYC).", "HSE06 levels in VASP, 3 runs (127 to 129 atoms): 106 to 156 s each on 16 vCPUs (AMD EPYC, Intel Xeon).", "r²SCAN optical spectrum in VASP, 3 runs (127 to 129 atoms): 291 to 467 s each on 16 vCPUs (AMD EPYC, Intel Xeon)."]}